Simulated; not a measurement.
{"formula": "Cs2Zr(BO3)2", "space_group": "R-3m", "property": "relaxed structure and formation energy", "method": {"name": "r²SCAN+rVV10", "program": "dft", "known_error": "On layered crystals in our tests, it missed measured formation enthalpies by 0.08 eV per atom and volumes by 1.9% on average. Its competing phases and elements may have used any of our builds. Put on one zero, their energies agreed within 0.13 meV per atom in nine of ten, but about one magnetic run in fifty ended in another state."}, "notes": ["A learned potential took the relaxation's first steps, and DFT finished it. No distortion of lower symmetry was looked for, except any that an order of spins or orbitals brings, so the crystal may be unstable against one.", "The hull is built from a list of measured and predicted phases of these elements, in the same method. Most of those were relaxed by a learned potential and then loosely by DFT, which in a few left the potential's cell as it was.", "In our tests the cohesive energies of 22 transition metals missed by 0.4 eV per atom on average, and a compound carries its elements' errors in proportion.", "Our list of phases has no other structure of this formula, so none was compared.", "The gap in r²SCAN+rVV10 is typically 20 to 30% too narrow, by our tests."], "structure": {"cell": {"a": 5.383, "c": 20.166}, "sites": [["Cs", "6c", 0, 0, 0.2119], ["Zr", "3a", 0, 0, 0], ["B", "6c", 0, 0, 0.3913], ["O", "18h", 0.1481, 0.8519, 0.6074]], "relaxed_in": "r²SCAN+rVV10", "before_relaxation": {"source": "a calculated one, made by putting other elements into a structure from the Materials Project or the Crystallography Open Database and relaxing it with the learned potential PET-OMat", "space_group": "R-3m", "cell": {"a": 5.392, "c": 22.859}, "sites": [["Cs", "6c", 0, 0, 0.2208], ["Zr", "3a", 0, 0, 0], ["B", "6c", 0, 0, 0.385], ["O", "18h", 0.1487, 0.8513, 0.6134]]}}, "values": {"formation_energy_eV_per_atom": -2.844, "energy_above_hull_meV_per_atom": 0, "cohesive_energy_eV_per_atom": 6.23, "band_gap_eV": 3.99, "gap_is_direct": true, "least_direct_gap_eV": 3.99, "density_g_per_cm3": 4.67, "volume_Å3_per_atom": 15.33, "magnetic_order": "none", "dimensions_of_bonding": 3, "is_polar": false, "nearest_neighbours_Å": {"B–O": 1.38, "Zr–O": 2.1, "Cs–O": 2.97}, "neighbours": {"Cs": "9 O (6 at 2.97 and 3 at 3.53 Å) [3 more O at 3.90 Å]", "Zr": "6 O at 2.10 Å [ZrO₆ octahedron]", "B": "3 O at 1.38 Å", "O": "1 B at 1.38 Å, 1 Zr at 2.10 Å (B–O–Zr 144°) and 3 Cs (2 at 2.97 and 1 at 3.53 Å)"}, "shortest_distances_of_other_pairs_Å": {"Cs–B": 3.36, "Cs–Cs": 3.6, "Cs–Zr": 3.96}, "lowest_mixture_of_other_formulas": [{"formula": "CsBO2", "space_group": "R-3c", "share_of_atoms": 0.727, "formation_energy_eV_per_atom": -2.47, "structure_is_from": "the Materials Project"}, {"formula": "ZrO2", "space_group": "P2_1/c", "share_of_atoms": 0.273, "formation_energy_eV_per_atom": -3.802, "structure_is_from": "the Materials Project"}], "energy_above_that_mixture_meV_per_atom": -10}, "notes_on_the_results": {"notes": ["Through its 6 O, Zr shares corners with 6 B. Through its 3 O, B shares corners with 3 Zr. That count leaves out Cs.", "The crystal's strongest bonds, judged by their lengths, formed layers before its relaxation, and now form a three-dimensional network. A bond that joins them, Cs–O, has shortened from 4.20 to 3.53 Å.", "The formation energy is relative to bcc Cs, ω-Zr (lower in r²SCAN+rVV10 than its usual form), α-rhombohedral B and O₂ molecules.", "The relaxed crystal is itself among the listed phases, one from OQMD.", "No moments survive from a start with parallel spins.", "The band gap is direct, at Γ."]}, "run_times": {"relaxation_and_ground_state": ["r²SCAN+rVV10 single point, 2 runs (11 atoms): 8 s (108 k-points, spin-polarised) and 8 s (245 k-points) on 4 vCPUs (AMD EPYC).", "r²SCAN+rVV10 relaxation (11 atoms, 108 k-points, 7 steps): 11 s on 16 vCPUs (AMD EPYC).", "r²SCAN+rVV10 single point with band energies, 2 runs (11 atoms, 108 k-points): 7 s (bands at 3 k-points) and 9 s (bands at 50 k-points) on 4 vCPUs (AMD EPYC).", "Together these used 5.1 vCPU-minutes."]}}